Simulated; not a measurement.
{"series": "A free film of monoclinic (P2₁/c) ZrO2 with (-101) faces, 8 layers of cations thick, at its crystal's own lattice, with both faces ended alike", "what_changes": "the ending", "about": "These values are gathered from the members' own records, and the series may have further members that aren't given here. A pair of members is compared in the methods that have both. The methods disagree on it if two put it in opposite orders, each by more than any stated margin, and it's otherwise too close to tell if one is within that margin. Signs are counted likewise. A percentage is null where the mean size is within the margin. Agreement between methods doesn't show that they're right.", "quantities": [{"quantity": "the film's gap, in eV", "methods_and_checks": [{"for": ["bare"], "about": "Single points, in VASP unless another code is named, on r²SCAN+rVV10 structures that the learned potential PET-MAD searched, at 0 K with static nuclei. One-shot HSE06 is HSE06's energy and levels on r²SCAN+rVV10's orbitals, without self-consistency. The crystals' ionisation energies in HSE06, one-shot or self-consistent, against 9 from photoemission on oxides and GaN: 7% off on average (our mark is 10%), and 3 are too large in size; the changes between them are 71% off (mark 50%), and 24 of 27 go the right way. This missed our marks. A search with twice the effort, from another seed, found a lower form, by over 0.02 J/m², in 0 of 40 bare films that keep their phase. The largest gain was 0.00 J/m², or 0% of their mean surface energy. The records give the forms so found, but a film with no such start may have missed as much. One-shot gaps are wider than self-consistent ones by 10% in TiO2, 32% in CeO2, and within 5% of them in our other compounds that had both."}, {"for": ["1 × (H2O taken up) on each face", "2 × (H2O taken up) on each face", "3 × (H2O taken up) on each face", "4 × (H2O taken up) on each face", "5 × (H2O taken up) on each face", "1 × (HF taken up) on each face", "3 × (HF taken up) on each face", "1 × (HCl taken up) on each face", "3 × (HCl taken up) on each face", "1 × (NH3 taken up) on each face", "3 × (NH3 taken up) on each face", "1 × (O replaced by NH) on each face", "3 × (O replaced by NH) on each face"], "about": "Single points, in VASP unless another code is named, on r²SCAN+rVV10 structures that the learned potential PET-MAD searched, at 0 K with static nuclei. One-shot HSE06 is HSE06's energy and levels on r²SCAN+rVV10's orbitals, without self-consistency. The crystals' ionisation energies in HSE06, one-shot or self-consistent, against 9 from photoemission on oxides and GaN: 7% off on average (our mark is 10%), and 3 are too large in size; the changes between them are 71% off (mark 50%), and 24 of 27 go the right way. This missed our marks. A search with twice the effort, from another seed, found a lower form, by over 0.02 J/m², in 3 of 34 films with an ending or moved ions that keep their phase. The largest gain was 0.09 J/m², or 8% of their mean surface energy. The records give the forms so found, but a film with no such start may have missed as much. With hydrogen on the faces, the levels depend on which of several nearly tied arrangements is lowest. In 33 of our first 94 watered films with several forms, those within 0.1 eV of each other differed by over 0.5 eV in the vacuum's step, and by up to 1.9 eV, or 30% of an ionisation energy. One-shot gaps are wider than self-consistent ones by 10% in TiO2, 32% in CeO2, and within 5% of them in our other compounds that had both."}, {"for": ["1 × (O replaced by 2 F) on each face", "2 × (O replaced by 2 F) on each face", "3 × (O replaced by 2 F) on each face", "1 × (O replaced by 2 Cl) on each face", "1 × (3 O replaced by 2 N) on each face", "1 × (O added as a peroxide) on each face", "3 × (O added as a peroxide) on each face"], "about": "Single points, in VASP unless another code is named, on r²SCAN+rVV10 structures that the learned potential PET-MAD searched, at 0 K with static nuclei. One-shot HSE06 is HSE06's energy and levels on r²SCAN+rVV10's orbitals, without self-consistency. The crystals' ionisation energies in HSE06, one-shot or self-consistent, against 9 from photoemission on oxides and GaN: 7% off on average (our mark is 10%), and 3 are too large in size; the changes between them are 71% off (mark 50%), and 24 of 27 go the right way. This missed our marks. A search with twice the effort, from another seed, found a lower form, by over 0.02 J/m², in 3 of 34 films with an ending or moved ions that keep their phase. The largest gain was 0.09 J/m², or 8% of their mean surface energy. The records give the forms so found, but a film with no such start may have missed as much. One-shot gaps are wider than self-consistent ones by 10% in TiO2, 32% in CeO2, and within 5% of them in our other compounds that had both."}], "members": [{"member": "bare", "r²SCAN+rVV10": 4.35, "one-shot HSE06": 5.55, "HSE06": 5.44}, {"member": "1 × (H2O taken up) on each face", "r²SCAN+rVV10": 4.26, "one-shot HSE06": 5.46}, {"member": "2 × (H2O taken up) on each face", "r²SCAN+rVV10": 4.23, "one-shot HSE06": 5.41}, {"member": "3 × (H2O taken up) on each face", "r²SCAN+rVV10": 4.33, "one-shot HSE06": 5.51}, {"member": "4 × (H2O taken up) on each face", "note": "Some of its molecules are on no cation, and its levels depend on how those are turned, so they aren't compared."}, {"member": "5 × (H2O taken up) on each face", "note": "It lies on another cut of the crystal than the one that breaks the fewest bonds, on which it ended higher or left its phase. Its cut leaves part of a rumpled layer on each face, so each of its layers here joins parts of two. Like films may lie on either cut, and a difference between them can be mainly due to that. The bare film that its change counts from lies on another cut of the crystal, so that change includes rearranging the film from one cut to the other. Some of its molecules are on no cation, and its levels depend on how those are turned, so they aren't compared."}, {"member": "1 × (HF taken up) on each face", "r²SCAN+rVV10": 4.28, "one-shot HSE06": 5.45}, {"member": "3 × (HF taken up) on each face", "r²SCAN+rVV10": 4.33, "one-shot HSE06": 5.51}, {"member": "1 × (HCl taken up) on each face", "r²SCAN+rVV10": 4.14, "one-shot HSE06": 5.28}, {"member": "3 × (HCl taken up) on each face", "r²SCAN+rVV10": 3.63, "one-shot HSE06": 4.74}, {"member": "1 × (NH3 taken up) on each face", "r²SCAN+rVV10": 4.08, "one-shot HSE06": 5.24}, {"member": "3 × (NH3 taken up) on each face", "note": "The first empty level of the film lies so near the vacuum's that it may be a state of the vacuum.", "r²SCAN+rVV10": 3.77, "one-shot HSE06": 4.43}, {"member": "1 × (O replaced by 2 F) on each face", "r²SCAN+rVV10": 4.31, "one-shot HSE06": 5.49}, {"member": "2 × (O replaced by 2 F) on each face", "r²SCAN+rVV10": 4.31, "one-shot HSE06": 5.49}, {"member": "3 × (O replaced by 2 F) on each face", "note": "It lies on another cut of the crystal than the one that breaks the fewest bonds, on which it ended higher or left its phase. Its cut leaves part of a rumpled layer on each face, so each of its layers here joins parts of two. Like films may lie on either cut, and a difference between them can be mainly due to that. The bare film that its change counts from lies on another cut of the crystal, so that change includes rearranging the film from one cut to the other.", "r²SCAN+rVV10": 4.26, "one-shot HSE06": 5.45}, {"member": "1 × (O replaced by 2 Cl) on each face", "r²SCAN+rVV10": 3.72, "one-shot HSE06": 4.83}, {"member": "1 × (O replaced by NH) on each face", "r²SCAN+rVV10": 3.57, "one-shot HSE06": 4.61, "HSE06": 4.53}, {"member": "3 × (O replaced by NH) on each face", "r²SCAN+rVV10": 3.68, "one-shot HSE06": 4.74, "HSE06": 4.61}, {"member": "1 × (3 O replaced by 2 N) on each face", "r²SCAN+rVV10": 3.79, "one-shot HSE06": 4.81, "HSE06": 4.76}, {"member": "1 × (O added as a peroxide) on each face", "r²SCAN+rVV10": 3.18, "one-shot HSE06": 4.5, "HSE06": 4.34}, {"member": "3 × (O added as a peroxide) on each face", "r²SCAN+rVV10": 3.22, "one-shot HSE06": 4.54}], "agreement": {"margin": 0.05, "all methods": {"on_each_member's_sign": {"agree": 19, "disagree": 0}, "on_each_pair's_order": {"agree": 133, "disagree": 5, "too_close_to_tell": 33}}, "one-shot HSE06 against r²SCAN+rVV10": {"on_each_member's_sign": {"agree": 19, "disagree": 0}, "on_each_pair's_order": {"agree": 133, "disagree": 5, "too_close_to_tell": 33}, "mean_difference": 1.14, "mean_absolute_difference_as_percent_of_the_mean_size": 28.6, "mean_absolute_difference_in_changes_between_members_as_percent_of_their_mean_size": 30.3}, "HSE06 against r²SCAN+rVV10": {"on_each_member's_sign": {"agree": 5, "disagree": 0}, "on_each_pair's_order": {"agree": 10, "disagree": 0}, "mean_difference": 1.02, "mean_absolute_difference_as_percent_of_the_mean_size": 27.5, "mean_absolute_difference_in_changes_between_members_as_percent_of_their_mean_size": 23.0}}}, {"quantity": "the crystal's ionisation energy through the film's faces, as their mean, in eV", "methods_and_checks": [{"for": ["bare"], "about": "Single points, in VASP unless another code is named, on r²SCAN+rVV10 structures that the learned potential PET-MAD searched, at 0 K with static nuclei. One-shot HSE06 is HSE06's energy and levels on r²SCAN+rVV10's orbitals, without self-consistency. The crystals' ionisation energies in HSE06, one-shot or self-consistent, against 9 from photoemission on oxides and GaN: 7% off on average (our mark is 10%), and 3 are too large in size; the changes between them are 71% off (mark 50%), and 24 of 27 go the right way. This missed our marks. A search with twice the effort, from another seed, found a lower form, by over 0.02 J/m², in 0 of 40 bare films that keep their phase. The largest gain was 0.00 J/m², or 0% of their mean surface energy. The records give the forms so found, but a film with no such start may have missed as much. One-shot gaps are wider than self-consistent ones by 10% in TiO2, 32% in CeO2, and within 5% of them in our other compounds that had both."}, {"for": ["1 × (H2O taken up) on each face", "2 × (H2O taken up) on each face", "3 × (H2O taken up) on each face", "4 × (H2O taken up) on each face", "5 × (H2O taken up) on each face", "1 × (HF taken up) on each face", "3 × (HF taken up) on each face", "1 × (HCl taken up) on each face", "3 × (HCl taken up) on each face", "1 × (NH3 taken up) on each face", "3 × (NH3 taken up) on each face", "1 × (O replaced by NH) on each face", "3 × (O replaced by NH) on each face"], "about": "Single points, in VASP unless another code is named, on r²SCAN+rVV10 structures that the learned potential PET-MAD searched, at 0 K with static nuclei. One-shot HSE06 is HSE06's energy and levels on r²SCAN+rVV10's orbitals, without self-consistency. The crystals' ionisation energies in HSE06, one-shot or self-consistent, against 9 from photoemission on oxides and GaN: 7% off on average (our mark is 10%), and 3 are too large in size; the changes between them are 71% off (mark 50%), and 24 of 27 go the right way. This missed our marks. A search with twice the effort, from another seed, found a lower form, by over 0.02 J/m², in 3 of 34 films with an ending or moved ions that keep their phase. The largest gain was 0.09 J/m², or 8% of their mean surface energy. The records give the forms so found, but a film with no such start may have missed as much. With hydrogen on the faces, the levels depend on which of several nearly tied arrangements is lowest. In 33 of our first 94 watered films with several forms, those within 0.1 eV of each other differed by over 0.5 eV in the vacuum's step, and by up to 1.9 eV, or 30% of an ionisation energy. One-shot gaps are wider than self-consistent ones by 10% in TiO2, 32% in CeO2, and within 5% of them in our other compounds that had both."}, {"for": ["1 × (O replaced by 2 F) on each face", "2 × (O replaced by 2 F) on each face", "3 × (O replaced by 2 F) on each face", "1 × (O replaced by 2 Cl) on each face", "1 × (3 O replaced by 2 N) on each face", "1 × (O added as a peroxide) on each face", "3 × (O added as a peroxide) on each face"], "about": "Single points, in VASP unless another code is named, on r²SCAN+rVV10 structures that the learned potential PET-MAD searched, at 0 K with static nuclei. One-shot HSE06 is HSE06's energy and levels on r²SCAN+rVV10's orbitals, without self-consistency. The crystals' ionisation energies in HSE06, one-shot or self-consistent, against 9 from photoemission on oxides and GaN: 7% off on average (our mark is 10%), and 3 are too large in size; the changes between them are 71% off (mark 50%), and 24 of 27 go the right way. This missed our marks. A search with twice the effort, from another seed, found a lower form, by over 0.02 J/m², in 3 of 34 films with an ending or moved ions that keep their phase. The largest gain was 0.09 J/m², or 8% of their mean surface energy. The records give the forms so found, but a film with no such start may have missed as much. One-shot gaps are wider than self-consistent ones by 10% in TiO2, 32% in CeO2, and within 5% of them in our other compounds that had both."}], "members": [{"member": "bare", "r²SCAN+rVV10": 6.67, "one-shot HSE06": 7.41, "HSE06": 7.34}, {"member": "1 × (H2O taken up) on each face", "r²SCAN+rVV10": 6.99, "one-shot HSE06": 7.72}, {"member": "2 × (H2O taken up) on each face", "r²SCAN+rVV10": 6.59, "one-shot HSE06": 7.32}, {"member": "3 × (H2O taken up) on each face", "r²SCAN+rVV10": 6.4, "one-shot HSE06": 7.13}, {"member": "4 × (H2O taken up) on each face", "note": "Some of its molecules are on no cation, and its levels depend on how those are turned, so they aren't compared."}, {"member": "5 × (H2O taken up) on each face", "note": "It lies on another cut of the crystal than the one that breaks the fewest bonds, on which it ended higher or left its phase. Its cut leaves part of a rumpled layer on each face, so each of its layers here joins parts of two. Like films may lie on either cut, and a difference between them can be mainly due to that. The bare film that its change counts from lies on another cut of the crystal, so that change includes rearranging the film from one cut to the other. Some of its molecules are on no cation, and its levels depend on how those are turned, so they aren't compared."}, {"member": "1 × (HF taken up) on each face", "r²SCAN+rVV10": 7.62, "one-shot HSE06": 8.35}, {"member": "3 × (HF taken up) on each face", "r²SCAN+rVV10": 7.97, "one-shot HSE06": 8.71}, {"member": "1 × (HCl taken up) on each face", "r²SCAN+rVV10": 8.15, "one-shot HSE06": 8.88}, {"member": "3 × (HCl taken up) on each face", "r²SCAN+rVV10": 8.49, "one-shot HSE06": 9.22}, {"member": "1 × (NH3 taken up) on each face", "r²SCAN+rVV10": 5.62, "one-shot HSE06": 6.35}, {"member": "3 × (NH3 taken up) on each face", "note": "The first empty level of the film lies so near the vacuum's that it may be a state of the vacuum.", "r²SCAN+rVV10": 4.35, "one-shot HSE06": 5.08}, {"member": "1 × (O replaced by 2 F) on each face", "r²SCAN+rVV10": 8.61, "one-shot HSE06": 9.34}, {"member": "2 × (O replaced by 2 F) on each face", "r²SCAN+rVV10": 8.56, "one-shot HSE06": 9.29}, {"member": "3 × (O replaced by 2 F) on each face", "note": "It lies on another cut of the crystal than the one that breaks the fewest bonds, on which it ended higher or left its phase. Its cut leaves part of a rumpled layer on each face, so each of its layers here joins parts of two. Like films may lie on either cut, and a difference between them can be mainly due to that. The bare film that its change counts from lies on another cut of the crystal, so that change includes rearranging the film from one cut to the other.", "r²SCAN+rVV10": 8.84, "one-shot HSE06": 9.57}, {"member": "1 × (O replaced by 2 Cl) on each face", "r²SCAN+rVV10": 9.0, "one-shot HSE06": 9.73}, {"member": "1 × (O replaced by NH) on each face", "r²SCAN+rVV10": 6.32, "one-shot HSE06": 7.06, "HSE06": 7.01}, {"member": "3 × (O replaced by NH) on each face", "r²SCAN+rVV10": 5.47, "one-shot HSE06": 6.2, "HSE06": 6.11}, {"member": "1 × (3 O replaced by 2 N) on each face", "r²SCAN+rVV10": 6.91, "one-shot HSE06": 7.65, "HSE06": 7.6}, {"member": "1 × (O added as a peroxide) on each face", "r²SCAN+rVV10": 7.63, "one-shot HSE06": 8.36, "HSE06": 8.39}, {"member": "3 × (O added as a peroxide) on each face", "r²SCAN+rVV10": 8.35, "one-shot HSE06": 9.08}], "agreement": {"margin": 0.05, "all methods": {"on_each_member's_sign": {"agree": 19, "disagree": 0}, "on_each_pair's_order": {"agree": 169, "disagree": 0, "too_close_to_tell": 2}}, "one-shot HSE06 against r²SCAN+rVV10": {"on_each_member's_sign": {"agree": 19, "disagree": 0}, "on_each_pair's_order": {"agree": 169, "disagree": 0, "too_close_to_tell": 2}, "mean_difference": 0.732, "mean_absolute_difference_as_percent_of_the_mean_size": 10.0, "mean_absolute_difference_in_changes_between_members_as_percent_of_their_mean_size": 0.2}, "HSE06 against r²SCAN+rVV10": {"on_each_member's_sign": {"agree": 5, "disagree": 0}, "on_each_pair's_order": {"agree": 10, "disagree": 0}, "mean_difference": 0.69, "mean_absolute_difference_as_percent_of_the_mean_size": 10.5, "mean_absolute_difference_in_changes_between_members_as_percent_of_their_mean_size": 5.3}}}, {"quantity": "the mean surface stress, in N/m", "methods_and_checks": [{"for": ["bare"], "about": "Single points, in VASP unless another code is named, on r²SCAN+rVV10 structures that the learned potential PET-MAD searched, at 0 K with static nuclei. One-shot HSE06 is HSE06's energy and levels on r²SCAN+rVV10's orbitals, without self-consistency. It hasn't been checked against measurements. A search with twice the effort, from another seed, found a lower form, by over 0.02 J/m², in 0 of 40 bare films that keep their phase. The largest gain was 0.00 J/m², or 0% of their mean surface energy. The records give the forms so found, but a film with no such start may have missed as much."}, {"for": ["1 × (H2O taken up) on each face", "2 × (H2O taken up) on each face", "3 × (H2O taken up) on each face", "4 × (H2O taken up) on each face", "5 × (H2O taken up) on each face", "1 × (HF taken up) on each face", "3 × (HF taken up) on each face", "1 × (HCl taken up) on each face", "3 × (HCl taken up) on each face", "1 × (NH3 taken up) on each face", "3 × (NH3 taken up) on each face", "1 × (O replaced by 2 F) on each face", "2 × (O replaced by 2 F) on each face", "3 × (O replaced by 2 F) on each face", "1 × (O replaced by 2 Cl) on each face", "1 × (O replaced by NH) on each face", "3 × (O replaced by NH) on each face", "1 × (3 O replaced by 2 N) on each face", "1 × (O added as a peroxide) on each face", "3 × (O added as a peroxide) on each face"], "about": "Single points, in VASP unless another code is named, on r²SCAN+rVV10 structures that the learned potential PET-MAD searched, at 0 K with static nuclei. One-shot HSE06 is HSE06's energy and levels on r²SCAN+rVV10's orbitals, without self-consistency. It hasn't been checked against measurements. A search with twice the effort, from another seed, found a lower form, by over 0.02 J/m², in 3 of 34 films with an ending or moved ions that keep their phase. The largest gain was 0.09 J/m², or 8% of their mean surface energy. The records give the forms so found, but a film with no such start may have missed as much."}], "members": [{"member": "bare", "r²SCAN+rVV10": -0.98}, {"member": "1 × (H2O taken up) on each face", "r²SCAN+rVV10": 1.34}, {"member": "2 × (H2O taken up) on each face", "r²SCAN+rVV10": 0.9}, {"member": "3 × (H2O taken up) on each face", "r²SCAN+rVV10": 0.52}, {"member": "4 × (H2O taken up) on each face", "note": "Some of its molecules are on no cation, and its levels depend on how those are turned, so they aren't compared.", "r²SCAN+rVV10": 0.3}, {"member": "5 × (H2O taken up) on each face", "note": "It lies on another cut of the crystal than the one that breaks the fewest bonds, on which it ended higher or left its phase. Its cut leaves part of a rumpled layer on each face, so each of its layers here joins parts of two. Like films may lie on either cut, and a difference between them can be mainly due to that. The bare film that its change counts from lies on another cut of the crystal, so that change includes rearranging the film from one cut to the other. Some of its molecules are on no cation, and its levels depend on how those are turned, so they aren't compared.", "r²SCAN+rVV10": 0.36}, {"member": "1 × (HF taken up) on each face", "r²SCAN+rVV10": 1.36}, {"member": "3 × (HF taken up) on each face", "r²SCAN+rVV10": 0.37}, {"member": "1 × (HCl taken up) on each face", "r²SCAN+rVV10": 1.51}, {"member": "3 × (HCl taken up) on each face", "r²SCAN+rVV10": -1.34}, {"member": "1 × (NH3 taken up) on each face", "r²SCAN+rVV10": 1.25}, {"member": "3 × (NH3 taken up) on each face", "note": "The first empty level of the film lies so near the vacuum's that it may be a state of the vacuum.", "r²SCAN+rVV10": 0.38}, {"member": "1 × (O replaced by 2 F) on each face", "r²SCAN+rVV10": 1.55}, {"member": "2 × (O replaced by 2 F) on each face", "r²SCAN+rVV10": -0.31}, {"member": "3 × (O replaced by 2 F) on each face", "note": "It lies on another cut of the crystal than the one that breaks the fewest bonds, on which it ended higher or left its phase. Its cut leaves part of a rumpled layer on each face, so each of its layers here joins parts of two. Like films may lie on either cut, and a difference between them can be mainly due to that. The bare film that its change counts from lies on another cut of the crystal, so that change includes rearranging the film from one cut to the other.", "r²SCAN+rVV10": -0.04}, {"member": "1 × (O replaced by 2 Cl) on each face", "r²SCAN+rVV10": 1.05}, {"member": "1 × (O replaced by NH) on each face", "r²SCAN+rVV10": 1.16}, {"member": "3 × (O replaced by NH) on each face", "r²SCAN+rVV10": 0.68}, {"member": "1 × (3 O replaced by 2 N) on each face", "r²SCAN+rVV10": -0.03}, {"member": "1 × (O added as a peroxide) on each face", "r²SCAN+rVV10": 1.42}, {"member": "3 × (O added as a peroxide) on each face", "r²SCAN+rVV10": 0.44}]}, {"quantity": "the mean surface energy of its two faces, against free H2O at 0 K, in J/m²", "methods_and_checks": ["Single points, in VASP unless another code is named, on r²SCAN+rVV10 structures that the learned potential PET-MAD searched, at 0 K with static nuclei. One-shot HSE06 is HSE06's energy and levels on r²SCAN+rVV10's orbitals, without self-consistency. r²SCAN+rVV10's adsorption energies of water, with no vibrations, against 10 heats measured on oxides' powders: 39% off on average (our mark is 25%), and 10 are too large in size; the changes between them are 59% off (mark 50%), and 26 of 33 go the right way. This missed our marks. r²SCAN+rVV10's adsorption energies of water and ammonia, with no vibrations, against 6 from thermal desorption off single faces of TiO2 and MgO: 24% off on average (our mark is 25%), and 5 are too large in size; the changes between them are 40% off (mark 50%), and 6 of 6 go the right way. This met our marks. r²SCAN+rVV10's surface energies with water, against 7 measured on powders: 62% off on average (our mark is 25%), and 0 are too large in size; the changes between them are 92% off (mark 50%), and 13 of 17 go the right way. This missed our marks. A search with twice the effort, from another seed, found a lower form, by over 0.02 J/m², in 3 of 34 films with an ending or moved ions that keep their phase. The largest gain was 0.09 J/m², or 8% of their mean surface energy. The records give the forms so found, but a film with no such start may have missed as much."], "members": [{"member": "1 × (H2O taken up) on each face", "r²SCAN+rVV10": 0.869, "r²SCAN": 0.676, "PBEsol": 0.641, "LDA": 0.748, "one-shot HSE06": 0.593}, {"member": "2 × (H2O taken up) on each face", "r²SCAN+rVV10": 0.221, "r²SCAN": 0.114, "PBEsol": 0.07, "LDA": -0.031, "one-shot HSE06": 0.129}, {"member": "3 × (H2O taken up) on each face", "r²SCAN+rVV10": -0.281, "r²SCAN": -0.324, "PBEsol": -0.365, "LDA": -0.667, "one-shot HSE06": -0.21}, {"member": "4 × (H2O taken up) on each face", "note": "Some of its molecules are on no cation, and its levels depend on how those are turned, so they aren't compared.", "r²SCAN+rVV10": -0.634, "r²SCAN": -0.622, "PBEsol": -0.702, "LDA": -1.151, "one-shot HSE06": -0.449}, {"member": "5 × (H2O taken up) on each face", "note": "It lies on another cut of the crystal than the one that breaks the fewest bonds, on which it ended higher or left its phase. Its cut leaves part of a rumpled layer on each face, so each of its layers here joins parts of two. Like films may lie on either cut, and a difference between them can be mainly due to that. The bare film that its change counts from lies on another cut of the crystal, so that change includes rearranging the film from one cut to the other. Some of its molecules are on no cation, and its levels depend on how those are turned, so they aren't compared.", "r²SCAN+rVV10": -0.957, "r²SCAN": -0.896, "PBEsol": -1.005, "LDA": -1.607, "one-shot HSE06": -0.664}], "agreement": {"margin": 0.02, "all methods": {"on_each_member's_sign": {"agree": 4, "disagree": 1}, "on_each_pair's_order": {"agree": 10, "disagree": 0}}, "r²SCAN against r²SCAN+rVV10": {"on_each_member's_sign": {"agree": 5, "disagree": 0}, "on_each_pair's_order": {"agree": 10, "disagree": 0}, "mean_difference": -0.054, "mean_absolute_difference_as_percent_of_the_mean_size": 14.0, "mean_absolute_difference_in_changes_between_members_as_percent_of_their_mean_size": 13.9}, "PBEsol against r²SCAN+rVV10": {"on_each_member's_sign": {"agree": 5, "disagree": 0}, "on_each_pair's_order": {"agree": 10, "disagree": 0}, "mean_difference": -0.116, "mean_absolute_difference_as_percent_of_the_mean_size": 19.5, "mean_absolute_difference_in_changes_between_members_as_percent_of_their_mean_size": 9.8}, "LDA against r²SCAN+rVV10": {"on_each_member's_sign": {"agree": 4, "disagree": 1}, "on_each_pair's_order": {"agree": 10, "disagree": 0}, "mean_difference": -0.385, "mean_absolute_difference_as_percent_of_the_mean_size": 65.0, "mean_absolute_difference_in_changes_between_members_as_percent_of_their_mean_size": 29.4}, "one-shot HSE06 against r²SCAN+rVV10": {"on_each_member's_sign": {"agree": 5, "disagree": 0}, "on_each_pair's_order": {"agree": 10, "disagree": 0}, "mean_difference": 0.0362, "mean_absolute_difference_as_percent_of_the_mean_size": 31.0, "mean_absolute_difference_in_changes_between_members_as_percent_of_their_mean_size": 31.4}}}, {"quantity": "the film's energy over the compound's usual crystal, against free H2O at 0 K, in meV per cation", "methods_and_checks": ["Single points, in VASP unless another code is named, on r²SCAN+rVV10 structures that the learned potential PET-MAD searched, at 0 K with static nuclei. One-shot HSE06 is HSE06's energy and levels on r²SCAN+rVV10's orbitals, without self-consistency. r²SCAN+rVV10's adsorption energies of water, with no vibrations, against 10 heats measured on oxides' powders: 39% off on average (our mark is 25%), and 10 are too large in size; the changes between them are 59% off (mark 50%), and 26 of 33 go the right way. This missed our marks. r²SCAN+rVV10's adsorption energies of water and ammonia, with no vibrations, against 6 from thermal desorption off single faces of TiO2 and MgO: 24% off on average (our mark is 25%), and 5 are too large in size; the changes between them are 40% off (mark 50%), and 6 of 6 go the right way. This met our marks. r²SCAN+rVV10's surface energies with water, against 7 measured on powders: 62% off on average (our mark is 25%), and 0 are too large in size; the changes between them are 92% off (mark 50%), and 13 of 17 go the right way. This missed our marks. A search with twice the effort, from another seed, found a lower form, by over 0.02 J/m², in 3 of 34 films with an ending or moved ions that keep their phase. The largest gain was 0.09 J/m², or 8% of their mean surface energy. The records give the forms so found, but a film with no such start may have missed as much."], "members": [{"member": "1 × (H2O taken up) on each face", "r²SCAN+rVV10": 239.9, "r²SCAN": 186.5, "PBEsol": 176.9, "LDA": 206.5, "one-shot HSE06": 163.7}, {"member": "2 × (H2O taken up) on each face", "r²SCAN+rVV10": 61.1, "r²SCAN": 31.4, "PBEsol": 19.3, "LDA": -8.7, "one-shot HSE06": 35.7}, {"member": "3 × (H2O taken up) on each face", "r²SCAN+rVV10": -77.4, "r²SCAN": -89.5, "PBEsol": -100.6, "LDA": -184.0, "one-shot HSE06": -58.1}, {"member": "4 × (H2O taken up) on each face", "note": "Some of its molecules are on no cation, and its levels depend on how those are turned, so they aren't compared.", "r²SCAN+rVV10": -175.1, "r²SCAN": -171.8, "PBEsol": -193.7, "LDA": -317.6, "one-shot HSE06": -124.0}, {"member": "5 × (H2O taken up) on each face", "note": "It lies on another cut of the crystal than the one that breaks the fewest bonds, on which it ended higher or left its phase. Its cut leaves part of a rumpled layer on each face, so each of its layers here joins parts of two. Like films may lie on either cut, and a difference between them can be mainly due to that. The bare film that its change counts from lies on another cut of the crystal, so that change includes rearranging the film from one cut to the other. Some of its molecules are on no cation, and its levels depend on how those are turned, so they aren't compared.", "r²SCAN+rVV10": -264.2, "r²SCAN": -247.4, "PBEsol": -277.5, "LDA": -443.5, "one-shot HSE06": -183.4}], "agreement": {"margin": 3.0, "all methods": {"on_each_member's_sign": {"agree": 4, "disagree": 1}, "on_each_pair's_order": {"agree": 10, "disagree": 0}}, "r²SCAN against r²SCAN+rVV10": {"on_each_member's_sign": {"agree": 5, "disagree": 0}, "on_each_pair's_order": {"agree": 10, "disagree": 0}, "mean_difference": -15.0, "mean_absolute_difference_as_percent_of_the_mean_size": 14.1, "mean_absolute_difference_in_changes_between_members_as_percent_of_their_mean_size": 13.9}, "PBEsol against r²SCAN+rVV10": {"on_each_member's_sign": {"agree": 5, "disagree": 0}, "on_each_pair's_order": {"agree": 10, "disagree": 0}, "mean_difference": -32.0, "mean_absolute_difference_as_percent_of_the_mean_size": 19.6, "mean_absolute_difference_in_changes_between_members_as_percent_of_their_mean_size": 9.9}, "LDA against r²SCAN+rVV10": {"on_each_member's_sign": {"agree": 4, "disagree": 1}, "on_each_pair's_order": {"agree": 10, "disagree": 0}, "mean_difference": -106.0, "mean_absolute_difference_as_percent_of_the_mean_size": 65.0, "mean_absolute_difference_in_changes_between_members_as_percent_of_their_mean_size": 29.3}, "one-shot HSE06 against r²SCAN+rVV10": {"on_each_member's_sign": {"agree": 5, "disagree": 0}, "on_each_pair's_order": {"agree": 10, "disagree": 0}, "mean_difference": 9.92, "mean_absolute_difference_as_percent_of_the_mean_size": 30.9, "mean_absolute_difference_in_changes_between_members_as_percent_of_their_mean_size": 31.4}}}, {"quantity": "the energy of the change from the bare film, against free H2O at 0 K, in eV for each (H2O taken up)", "methods_and_checks": ["Single points, in VASP unless another code is named, on r²SCAN+rVV10 structures that the learned potential PET-MAD searched, at 0 K with static nuclei. One-shot HSE06 is HSE06's energy and levels on r²SCAN+rVV10's orbitals, without self-consistency. r²SCAN+rVV10's adsorption energies of water, with no vibrations, against 10 heats measured on oxides' powders: 39% off on average (our mark is 25%), and 10 are too large in size; the changes between them are 59% off (mark 50%), and 26 of 33 go the right way. This missed our marks. r²SCAN+rVV10's adsorption energies of water and ammonia, with no vibrations, against 6 from thermal desorption off single faces of TiO2 and MgO: 24% off on average (our mark is 25%), and 5 are too large in size; the changes between them are 40% off (mark 50%), and 6 of 6 go the right way. This met our marks. r²SCAN+rVV10's surface energies with water, against 7 measured on powders: 62% off on average (our mark is 25%), and 0 are too large in size; the changes between them are 92% off (mark 50%), and 13 of 17 go the right way. This missed our marks. A search with twice the effort, from another seed, found a lower form, by over 0.02 J/m², in 3 of 34 films with an ending or moved ions that keep their phase. The largest gain was 0.09 J/m², or 8% of their mean surface energy. The records give the forms so found, but a film with no such start may have missed as much."], "members": [{"member": "1 × (H2O taken up) on each face", "r²SCAN+rVV10": -1.734, "r²SCAN": -1.744, "PBEsol": -1.547, "LDA": -1.697, "one-shot HSE06": -1.71}, {"member": "2 × (H2O taken up) on each face", "r²SCAN+rVV10": -1.582, "r²SCAN": -1.492, "PBEsol": -1.404, "LDA": -1.71, "one-shot HSE06": -1.367}, {"member": "3 × (H2O taken up) on each face", "r²SCAN+rVV10": -1.424, "r²SCAN": -1.317, "PBEsol": -1.256, "LDA": -1.607, "one-shot HSE06": -1.161}, {"member": "4 × (H2O taken up) on each face", "note": "Some of its molecules are on no cation, and its levels depend on how those are turned, so they aren't compared.", "r²SCAN+rVV10": -1.263, "r²SCAN": -1.153, "PBEsol": -1.128, "LDA": -1.473, "one-shot HSE06": -1.003}, {"member": "5 × (H2O taken up) on each face", "note": "It lies on another cut of the crystal than the one that breaks the fewest bonds, on which it ended higher or left its phase. Its cut leaves part of a rumpled layer on each face, so each of its layers here joins parts of two. Like films may lie on either cut, and a difference between them can be mainly due to that. The bare film that its change counts from lies on another cut of the crystal, so that change includes rearranging the film from one cut to the other. Some of its molecules are on no cation, and its levels depend on how those are turned, so they aren't compared.", "r²SCAN+rVV10": -1.153, "r²SCAN": -1.043, "PBEsol": -1.036, "LDA": -1.379, "one-shot HSE06": -0.897}], "agreement": {"margin": 0.03, "all methods": {"on_each_member's_sign": {"agree": 5, "disagree": 0}, "on_each_pair's_order": {"agree": 9, "disagree": 0, "too_close_to_tell": 1}}, "r²SCAN against r²SCAN+rVV10": {"on_each_member's_sign": {"agree": 5, "disagree": 0}, "on_each_pair's_order": {"agree": 10, "disagree": 0}, "mean_difference": 0.0814, "mean_absolute_difference_as_percent_of_the_mean_size": 6.0, "mean_absolute_difference_in_changes_between_members_as_percent_of_their_mean_size": 17.6}, "PBEsol against r²SCAN+rVV10": {"on_each_member's_sign": {"agree": 5, "disagree": 0}, "on_each_pair's_order": {"agree": 10, "disagree": 0}, "mean_difference": 0.157, "mean_absolute_difference_as_percent_of_the_mean_size": 11.0, "mean_absolute_difference_in_changes_between_members_as_percent_of_their_mean_size": 12.4}, "LDA against r²SCAN+rVV10": {"on_each_member's_sign": {"agree": 5, "disagree": 0}, "on_each_pair's_order": {"agree": 9, "disagree": 0, "too_close_to_tell": 1}, "mean_difference": -0.142, "mean_absolute_difference_as_percent_of_the_mean_size": 11.0, "mean_absolute_difference_in_changes_between_members_as_percent_of_their_mean_size": 41.1}, "one-shot HSE06 against r²SCAN+rVV10": {"on_each_member's_sign": {"agree": 5, "disagree": 0}, "on_each_pair's_order": {"agree": 10, "disagree": 0}, "mean_difference": 0.204, "mean_absolute_difference_as_percent_of_the_mean_size": 14.2, "mean_absolute_difference_in_changes_between_members_as_percent_of_their_mean_size": 35.3}}}, {"quantity": "the mean surface energy of its two faces, against free HF at 0 K, in J/m²", "methods_and_checks": ["Single points, in VASP unless another code is named, on r²SCAN+rVV10 structures that the learned potential PET-MAD searched, at 0 K with static nuclei. One-shot HSE06 is HSE06's energy and levels on r²SCAN+rVV10's orbitals, without self-consistency. It hasn't been checked against measurements. A search with twice the effort, from another seed, found a lower form, by over 0.02 J/m², in 3 of 34 films with an ending or moved ions that keep their phase. The largest gain was 0.09 J/m², or 8% of their mean surface energy. The records give the forms so found, but a film with no such start may have missed as much."], "members": [{"member": "1 × (HF taken up) on each face", "r²SCAN+rVV10": 0.566, "r²SCAN": 0.361, "PBEsol": 0.347, "LDA": 0.468, "one-shot HSE06": 0.28}, {"member": "3 × (HF taken up) on each face", "r²SCAN+rVV10": -0.957, "r²SCAN": -1.056, "PBEsol": -0.978, "LDA": -1.19, "one-shot HSE06": -0.949}], "agreement": {"margin": 0.02, "all methods": {"on_each_member's_sign": {"agree": 2, "disagree": 0}, "on_each_pair's_order": {"agree": 1, "disagree": 0}}, "r²SCAN against r²SCAN+rVV10": {"on_each_member's_sign": {"agree": 2, "disagree": 0}, "on_each_pair's_order": {"agree": 1, "disagree": 0}, "mean_difference": -0.152, "mean_absolute_difference_as_percent_of_the_mean_size": 20.0, "mean_absolute_difference_in_changes_between_members_as_percent_of_their_mean_size": 7.0}, "PBEsol against r²SCAN+rVV10": {"on_each_member's_sign": {"agree": 2, "disagree": 0}, "on_each_pair's_order": {"agree": 1, "disagree": 0}, "mean_difference": -0.12, "mean_absolute_difference_as_percent_of_the_mean_size": 15.8, "mean_absolute_difference_in_changes_between_members_as_percent_of_their_mean_size": 13.0}, "LDA against r²SCAN+rVV10": {"on_each_member's_sign": {"agree": 2, "disagree": 0}, "on_each_pair's_order": {"agree": 1, "disagree": 0}, "mean_difference": -0.165, "mean_absolute_difference_as_percent_of_the_mean_size": 21.7, "mean_absolute_difference_in_changes_between_members_as_percent_of_their_mean_size": 8.9}, "one-shot HSE06 against r²SCAN+rVV10": {"on_each_member's_sign": {"agree": 2, "disagree": 0}, "on_each_pair's_order": {"agree": 1, "disagree": 0}, "mean_difference": -0.139, "mean_absolute_difference_as_percent_of_the_mean_size": 19.3, "mean_absolute_difference_in_changes_between_members_as_percent_of_their_mean_size": 19.3}}}, {"quantity": "the film's energy over the compound's usual crystal, against free HF at 0 K, in meV per cation", "methods_and_checks": ["Single points, in VASP unless another code is named, on r²SCAN+rVV10 structures that the learned potential PET-MAD searched, at 0 K with static nuclei. One-shot HSE06 is HSE06's energy and levels on r²SCAN+rVV10's orbitals, without self-consistency. It hasn't been checked against measurements. A search with twice the effort, from another seed, found a lower form, by over 0.02 J/m², in 3 of 34 films with an ending or moved ions that keep their phase. The largest gain was 0.09 J/m², or 8% of their mean surface energy. The records give the forms so found, but a film with no such start may have missed as much."], "members": [{"member": "1 × (HF taken up) on each face", "r²SCAN+rVV10": 156.1, "r²SCAN": 99.7, "PBEsol": 95.7, "LDA": 129.2, "one-shot HSE06": 77.3}, {"member": "3 × (HF taken up) on each face", "r²SCAN+rVV10": -264.0, "r²SCAN": -291.4, "PBEsol": -269.9, "LDA": -328.5, "one-shot HSE06": -262.0}], "agreement": {"margin": 3.0, "all methods": {"on_each_member's_sign": {"agree": 2, "disagree": 0}, "on_each_pair's_order": {"agree": 1, "disagree": 0}}, "r²SCAN against r²SCAN+rVV10": {"on_each_member's_sign": {"agree": 2, "disagree": 0}, "on_each_pair's_order": {"agree": 1, "disagree": 0}, "mean_difference": -41.9, "mean_absolute_difference_as_percent_of_the_mean_size": 19.9, "mean_absolute_difference_in_changes_between_members_as_percent_of_their_mean_size": 6.9}, "PBEsol against r²SCAN+rVV10": {"on_each_member's_sign": {"agree": 2, "disagree": 0}, "on_each_pair's_order": {"agree": 1, "disagree": 0}, "mean_difference": -33.1, "mean_absolute_difference_as_percent_of_the_mean_size": 15.8, "mean_absolute_difference_in_changes_between_members_as_percent_of_their_mean_size": 13.0}, "LDA against r²SCAN+rVV10": {"on_each_member's_sign": {"agree": 2, "disagree": 0}, "on_each_pair's_order": {"agree": 1, "disagree": 0}, "mean_difference": -45.7, "mean_absolute_difference_as_percent_of_the_mean_size": 21.8, "mean_absolute_difference_in_changes_between_members_as_percent_of_their_mean_size": 9.0}, "one-shot HSE06 against r²SCAN+rVV10": {"on_each_member's_sign": {"agree": 2, "disagree": 0}, "on_each_pair's_order": {"agree": 1, "disagree": 0}, "mean_difference": -38.4, "mean_absolute_difference_as_percent_of_the_mean_size": 19.2, "mean_absolute_difference_in_changes_between_members_as_percent_of_their_mean_size": 19.2}}}, {"quantity": "the energy of the change from the bare film, against free HF at 0 K, in eV for each (HF taken up)", "methods_and_checks": ["Single points, in VASP unless another code is named, on r²SCAN+rVV10 structures that the learned potential PET-MAD searched, at 0 K with static nuclei. One-shot HSE06 is HSE06's energy and levels on r²SCAN+rVV10's orbitals, without self-consistency. It hasn't been checked against measurements. A search with twice the effort, from another seed, found a lower form, by over 0.02 J/m², in 3 of 34 films with an ending or moved ions that keep their phase. The largest gain was 0.09 J/m², or 8% of their mean surface energy. The records give the forms so found, but a film with no such start may have missed as much."], "members": [{"member": "1 × (HF taken up) on each face", "r²SCAN+rVV10": -2.404, "r²SCAN": -2.438, "PBEsol": -2.197, "LDA": -2.316, "one-shot HSE06": -2.401}, {"member": "3 × (HF taken up) on each face", "r²SCAN+rVV10": -1.922, "r²SCAN": -1.856, "PBEsol": -1.707, "LDA": -1.992, "one-shot HSE06": -1.705}], "agreement": {"margin": 0.03, "all methods": {"on_each_member's_sign": {"agree": 2, "disagree": 0}, "on_each_pair's_order": {"agree": 1, "disagree": 0}}, "r²SCAN against r²SCAN+rVV10": {"on_each_member's_sign": {"agree": 2, "disagree": 0}, "on_each_pair's_order": {"agree": 1, "disagree": 0}, "mean_difference": 0.016, "mean_absolute_difference_as_percent_of_the_mean_size": 2.3, "mean_absolute_difference_in_changes_between_members_as_percent_of_their_mean_size": 20.7}, "PBEsol against r²SCAN+rVV10": {"on_each_member's_sign": {"agree": 2, "disagree": 0}, "on_each_pair's_order": {"agree": 1, "disagree": 0}, "mean_difference": 0.211, "mean_absolute_difference_as_percent_of_the_mean_size": 9.8, "mean_absolute_difference_in_changes_between_members_as_percent_of_their_mean_size": 1.7}, "LDA against r²SCAN+rVV10": {"on_each_member's_sign": {"agree": 2, "disagree": 0}, "on_each_pair's_order": {"agree": 1, "disagree": 0}, "mean_difference": 0.009, "mean_absolute_difference_as_percent_of_the_mean_size": 3.7, "mean_absolute_difference_in_changes_between_members_as_percent_of_their_mean_size": 32.8}, "one-shot HSE06 against r²SCAN+rVV10": {"on_each_member's_sign": {"agree": 2, "disagree": 0}, "on_each_pair's_order": {"agree": 1, "disagree": 0}, "mean_difference": 0.11, "mean_absolute_difference_as_percent_of_the_mean_size": 5.1, "mean_absolute_difference_in_changes_between_members_as_percent_of_their_mean_size": 44.4}}}, {"quantity": "the mean surface energy of its two faces, against free HCl at 0 K, in J/m²", "methods_and_checks": ["Single points, in VASP unless another code is named, on r²SCAN+rVV10 structures that the learned potential PET-MAD searched, at 0 K with static nuclei. One-shot HSE06 is HSE06's energy and levels on r²SCAN+rVV10's orbitals, without self-consistency. It hasn't been checked against measurements. A search with twice the effort, from another seed, found a lower form, by over 0.02 J/m², in 3 of 34 films with an ending or moved ions that keep their phase. The largest gain was 0.09 J/m², or 8% of their mean surface energy. The records give the forms so found, but a film with no such start may have missed as much."], "members": [{"member": "1 × (HCl taken up) on each face", "r²SCAN+rVV10": 0.637, "r²SCAN": 0.458, "PBEsol": 0.441, "LDA": 0.56, "one-shot HSE06": 0.365}, {"member": "3 × (HCl taken up) on each face", "r²SCAN+rVV10": -0.339, "r²SCAN": -0.304, "PBEsol": -0.368, "LDA": -0.651, "one-shot HSE06": -0.218}], "agreement": {"margin": 0.02, "all methods": {"on_each_member's_sign": {"agree": 2, "disagree": 0}, "on_each_pair's_order": {"agree": 1, "disagree": 0}}, "r²SCAN against r²SCAN+rVV10": {"on_each_member's_sign": {"agree": 2, "disagree": 0}, "on_each_pair's_order": {"agree": 1, "disagree": 0}, "mean_difference": -0.072, "mean_absolute_difference_as_percent_of_the_mean_size": 21.9, "mean_absolute_difference_in_changes_between_members_as_percent_of_their_mean_size": 21.9}, "PBEsol against r²SCAN+rVV10": {"on_each_member's_sign": {"agree": 2, "disagree": 0}, "on_each_pair's_order": {"agree": 1, "disagree": 0}, "mean_difference": -0.112, "mean_absolute_difference_as_percent_of_the_mean_size": 23.1, "mean_absolute_difference_in_changes_between_members_as_percent_of_their_mean_size": 17.1}, "LDA against r²SCAN+rVV10": {"on_each_member's_sign": {"agree": 2, "disagree": 0}, "on_each_pair's_order": {"agree": 1, "disagree": 0}, "mean_difference": -0.194, "mean_absolute_difference_as_percent_of_the_mean_size": 39.9, "mean_absolute_difference_in_changes_between_members_as_percent_of_their_mean_size": 24.1}, "one-shot HSE06 against r²SCAN+rVV10": {"on_each_member's_sign": {"agree": 2, "disagree": 0}, "on_each_pair's_order": {"agree": 1, "disagree": 0}, "mean_difference": -0.0755, "mean_absolute_difference_as_percent_of_the_mean_size": 40.3, "mean_absolute_difference_in_changes_between_members_as_percent_of_their_mean_size": 40.3}}}, {"quantity": "the film's energy over the compound's usual crystal, against free HCl at 0 K, in meV per cation", "methods_and_checks": ["Single points, in VASP unless another code is named, on r²SCAN+rVV10 structures that the learned potential PET-MAD searched, at 0 K with static nuclei. One-shot HSE06 is HSE06's energy and levels on r²SCAN+rVV10's orbitals, without self-consistency. It hasn't been checked against measurements. A search with twice the effort, from another seed, found a lower form, by over 0.02 J/m², in 3 of 34 films with an ending or moved ions that keep their phase. The largest gain was 0.09 J/m², or 8% of their mean surface energy. The records give the forms so found, but a film with no such start may have missed as much."], "members": [{"member": "1 × (HCl taken up) on each face", "r²SCAN+rVV10": 175.8, "r²SCAN": 126.5, "PBEsol": 121.6, "LDA": 154.6, "one-shot HSE06": 100.8}, {"member": "3 × (HCl taken up) on each face", "r²SCAN+rVV10": -93.5, "r²SCAN": -83.9, "PBEsol": -101.6, "LDA": -179.6, "one-shot HSE06": -60.1}], "agreement": {"margin": 3.0, "all methods": {"on_each_member's_sign": {"agree": 2, "disagree": 0}, "on_each_pair's_order": {"agree": 1, "disagree": 0}}, "r²SCAN against r²SCAN+rVV10": {"on_each_member's_sign": {"agree": 2, "disagree": 0}, "on_each_pair's_order": {"agree": 1, "disagree": 0}, "mean_difference": -19.9, "mean_absolute_difference_as_percent_of_the_mean_size": 21.9, "mean_absolute_difference_in_changes_between_members_as_percent_of_their_mean_size": 21.9}, "PBEsol against r²SCAN+rVV10": {"on_each_member's_sign": {"agree": 2, "disagree": 0}, "on_each_pair's_order": {"agree": 1, "disagree": 0}, "mean_difference": -31.2, "mean_absolute_difference_as_percent_of_the_mean_size": 23.1, "mean_absolute_difference_in_changes_between_members_as_percent_of_their_mean_size": 17.1}, "LDA against r²SCAN+rVV10": {"on_each_member's_sign": {"agree": 2, "disagree": 0}, "on_each_pair's_order": {"agree": 1, "disagree": 0}, "mean_difference": -53.7, "mean_absolute_difference_as_percent_of_the_mean_size": 39.8, "mean_absolute_difference_in_changes_between_members_as_percent_of_their_mean_size": 24.1}, "one-shot HSE06 against r²SCAN+rVV10": {"on_each_member's_sign": {"agree": 2, "disagree": 0}, "on_each_pair's_order": {"agree": 1, "disagree": 0}, "mean_difference": -20.8, "mean_absolute_difference_as_percent_of_the_mean_size": 40.3, "mean_absolute_difference_in_changes_between_members_as_percent_of_their_mean_size": 40.3}}}, {"quantity": "the energy of the change from the bare film, against free HCl at 0 K, in eV for each (HCl taken up)", "methods_and_checks": ["Single points, in VASP unless another code is named, on r²SCAN+rVV10 structures that the learned potential PET-MAD searched, at 0 K with static nuclei. One-shot HSE06 is HSE06's energy and levels on r²SCAN+rVV10's orbitals, without self-consistency. It hasn't been checked against measurements. A search with twice the effort, from another seed, found a lower form, by over 0.02 J/m², in 3 of 34 films with an ending or moved ions that keep their phase. The largest gain was 0.09 J/m², or 8% of their mean surface energy. The records give the forms so found, but a film with no such start may have missed as much."], "members": [{"member": "1 × (HCl taken up) on each face", "r²SCAN+rVV10": -2.246, "r²SCAN": -2.224, "PBEsol": -1.99, "LDA": -2.113, "one-shot HSE06": -2.213}, {"member": "3 × (HCl taken up) on each face", "r²SCAN+rVV10": -1.467, "r²SCAN": -1.302, "PBEsol": -1.258, "LDA": -1.596, "one-shot HSE06": -1.167}], "agreement": {"margin": 0.03, "all methods": {"on_each_member's_sign": {"agree": 2, "disagree": 0}, "on_each_pair's_order": {"agree": 1, "disagree": 0}}, "r²SCAN against r²SCAN+rVV10": {"on_each_member's_sign": {"agree": 2, "disagree": 0}, "on_each_pair's_order": {"agree": 1, "disagree": 0}, "mean_difference": 0.0935, "mean_absolute_difference_as_percent_of_the_mean_size": 5.0, "mean_absolute_difference_in_changes_between_members_as_percent_of_their_mean_size": 18.4}, "PBEsol against r²SCAN+rVV10": {"on_each_member's_sign": {"agree": 2, "disagree": 0}, "on_each_pair's_order": {"agree": 1, "disagree": 0}, "mean_difference": 0.233, "mean_absolute_difference_as_percent_of_the_mean_size": 12.5, "mean_absolute_difference_in_changes_between_members_as_percent_of_their_mean_size": 6.0}, "LDA against r²SCAN+rVV10": {"on_each_member's_sign": {"agree": 2, "disagree": 0}, "on_each_pair's_order": {"agree": 1, "disagree": 0}, "mean_difference": 0.002, "mean_absolute_difference_as_percent_of_the_mean_size": 7.1, "mean_absolute_difference_in_changes_between_members_as_percent_of_their_mean_size": 33.6}, "one-shot HSE06 against r²SCAN+rVV10": {"on_each_member's_sign": {"agree": 2, "disagree": 0}, "on_each_pair's_order": {"agree": 1, "disagree": 0}, "mean_difference": 0.166, "mean_absolute_difference_as_percent_of_the_mean_size": 9.0, "mean_absolute_difference_in_changes_between_members_as_percent_of_their_mean_size": 34.3}}}, {"quantity": "the mean surface energy of its two faces, against free NH3 at 0 K, in J/m²", "methods_and_checks": ["Single points, in VASP unless another code is named, on r²SCAN+rVV10 structures that the learned potential PET-MAD searched, at 0 K with static nuclei. One-shot HSE06 is HSE06's energy and levels on r²SCAN+rVV10's orbitals, without self-consistency. r²SCAN+rVV10's adsorption energies of water, with no vibrations, against 10 heats measured on oxides' powders: 39% off on average (our mark is 25%), and 10 are too large in size; the changes between them are 59% off (mark 50%), and 26 of 33 go the right way. This missed our marks. r²SCAN+rVV10's adsorption energies of water and ammonia, with no vibrations, against 6 from thermal desorption off single faces of TiO2 and MgO: 24% off on average (our mark is 25%), and 5 are too large in size; the changes between them are 40% off (mark 50%), and 6 of 6 go the right way. This met our marks. r²SCAN+rVV10's surface energies with water, against 7 measured on powders: 62% off on average (our mark is 25%), and 0 are too large in size; the changes between them are 92% off (mark 50%), and 13 of 17 go the right way. This missed our marks. A search with twice the effort, from another seed, found a lower form, by over 0.02 J/m², in 3 of 34 films with an ending or moved ions that keep their phase. The largest gain was 0.09 J/m², or 8% of their mean surface energy. The records give the forms so found, but a film with no such start may have missed as much."], "members": [{"member": "1 × (NH3 taken up) on each face", "r²SCAN+rVV10": 1.067, "r²SCAN": 0.932, "PBEsol": 0.834, "LDA": 0.869, "one-shot HSE06": 0.907}, {"member": "3 × (NH3 taken up) on each face", "note": "The first empty level of the film lies so near the vacuum's that it may be a state of the vacuum.", "r²SCAN+rVV10": 0.308, "r²SCAN": 0.312, "PBEsol": 0.236, "LDA": -0.03, "one-shot HSE06": 0.414}], "agreement": {"margin": 0.02, "all methods": {"on_each_member's_sign": {"agree": 1, "disagree": 1}, "on_each_pair's_order": {"agree": 1, "disagree": 0}}, "r²SCAN against r²SCAN+rVV10": {"on_each_member's_sign": {"agree": 2, "disagree": 0}, "on_each_pair's_order": {"agree": 1, "disagree": 0}, "mean_difference": -0.0655, "mean_absolute_difference_as_percent_of_the_mean_size": 10.1, "mean_absolute_difference_in_changes_between_members_as_percent_of_their_mean_size": 18.3}, "PBEsol against r²SCAN+rVV10": {"on_each_member's_sign": {"agree": 2, "disagree": 0}, "on_each_pair's_order": {"agree": 1, "disagree": 0}, "mean_difference": -0.152, "mean_absolute_difference_as_percent_of_the_mean_size": 22.2, "mean_absolute_difference_in_changes_between_members_as_percent_of_their_mean_size": 21.2}, "LDA against r²SCAN+rVV10": {"on_each_member's_sign": {"agree": 1, "disagree": 1}, "on_each_pair's_order": {"agree": 1, "disagree": 0}, "mean_difference": -0.268, "mean_absolute_difference_as_percent_of_the_mean_size": 39.0, "mean_absolute_difference_in_changes_between_members_as_percent_of_their_mean_size": 18.4}, "one-shot HSE06 against r²SCAN+rVV10": {"on_each_member's_sign": {"agree": 2, "disagree": 0}, "on_each_pair's_order": {"agree": 1, "disagree": 0}, "mean_difference": -0.027, "mean_absolute_difference_as_percent_of_the_mean_size": 19.3, "mean_absolute_difference_in_changes_between_members_as_percent_of_their_mean_size": 35.0}}}, {"quantity": "the film's energy over the compound's usual crystal, against free NH3 at 0 K, in meV per cation", "methods_and_checks": ["Single points, in VASP unless another code is named, on r²SCAN+rVV10 structures that the learned potential PET-MAD searched, at 0 K with static nuclei. One-shot HSE06 is HSE06's energy and levels on r²SCAN+rVV10's orbitals, without self-consistency. r²SCAN+rVV10's adsorption energies of water, with no vibrations, against 10 heats measured on oxides' powders: 39% off on average (our mark is 25%), and 10 are too large in size; the changes between them are 59% off (mark 50%), and 26 of 33 go the right way. This missed our marks. r²SCAN+rVV10's adsorption energies of water and ammonia, with no vibrations, against 6 from thermal desorption off single faces of TiO2 and MgO: 24% off on average (our mark is 25%), and 5 are too large in size; the changes between them are 40% off (mark 50%), and 6 of 6 go the right way. This met our marks. r²SCAN+rVV10's surface energies with water, against 7 measured on powders: 62% off on average (our mark is 25%), and 0 are too large in size; the changes between them are 92% off (mark 50%), and 13 of 17 go the right way. This missed our marks. A search with twice the effort, from another seed, found a lower form, by over 0.02 J/m², in 3 of 34 films with an ending or moved ions that keep their phase. The largest gain was 0.09 J/m², or 8% of their mean surface energy. The records give the forms so found, but a film with no such start may have missed as much."], "members": [{"member": "1 × (NH3 taken up) on each face", "r²SCAN+rVV10": 294.4, "r²SCAN": 257.1, "PBEsol": 230.1, "LDA": 239.9, "one-shot HSE06": 250.2}, {"member": "3 × (NH3 taken up) on each face", "note": "The first empty level of the film lies so near the vacuum's that it may be a state of the vacuum.", "r²SCAN+rVV10": 85.1, "r²SCAN": 86.0, "PBEsol": 65.1, "LDA": -8.2, "one-shot HSE06": 114.3}], "agreement": {"margin": 3.0, "all methods": {"on_each_member's_sign": {"agree": 1, "disagree": 1}, "on_each_pair's_order": {"agree": 1, "disagree": 0}}, "r²SCAN against r²SCAN+rVV10": {"on_each_member's_sign": {"agree": 2, "disagree": 0}, "on_each_pair's_order": {"agree": 1, "disagree": 0}, "mean_difference": -18.2, "mean_absolute_difference_as_percent_of_the_mean_size": 10.1, "mean_absolute_difference_in_changes_between_members_as_percent_of_their_mean_size": 18.3}, "PBEsol against r²SCAN+rVV10": {"on_each_member's_sign": {"agree": 2, "disagree": 0}, "on_each_pair's_order": {"agree": 1, "disagree": 0}, "mean_difference": -42.1, "mean_absolute_difference_as_percent_of_the_mean_size": 22.2, "mean_absolute_difference_in_changes_between_members_as_percent_of_their_mean_size": 21.2}, "LDA against r²SCAN+rVV10": {"on_each_member's_sign": {"agree": 1, "disagree": 1}, "on_each_pair's_order": {"agree": 1, "disagree": 0}, "mean_difference": -73.9, "mean_absolute_difference_as_percent_of_the_mean_size": 38.9, "mean_absolute_difference_in_changes_between_members_as_percent_of_their_mean_size": 18.5}, "one-shot HSE06 against r²SCAN+rVV10": {"on_each_member's_sign": {"agree": 2, "disagree": 0}, "on_each_pair's_order": {"agree": 1, "disagree": 0}, "mean_difference": -7.5, "mean_absolute_difference_as_percent_of_the_mean_size": 19.3, "mean_absolute_difference_in_changes_between_members_as_percent_of_their_mean_size": 35.1}}}, {"quantity": "the energy of the change from the bare film, against free NH3 at 0 K, in eV for each (NH3 taken up)", "methods_and_checks": ["Single points, in VASP unless another code is named, on r²SCAN+rVV10 structures that the learned potential PET-MAD searched, at 0 K with static nuclei. One-shot HSE06 is HSE06's energy and levels on r²SCAN+rVV10's orbitals, without self-consistency. r²SCAN+rVV10's adsorption energies of water, with no vibrations, against 10 heats measured on oxides' powders: 39% off on average (our mark is 25%), and 10 are too large in size; the changes between them are 59% off (mark 50%), and 26 of 33 go the right way. This missed our marks. r²SCAN+rVV10's adsorption energies of water and ammonia, with no vibrations, against 6 from thermal desorption off single faces of TiO2 and MgO: 24% off on average (our mark is 25%), and 5 are too large in size; the changes between them are 40% off (mark 50%), and 6 of 6 go the right way. This met our marks. r²SCAN+rVV10's surface energies with water, against 7 measured on powders: 62% off on average (our mark is 25%), and 0 are too large in size; the changes between them are 92% off (mark 50%), and 13 of 17 go the right way. This missed our marks. A search with twice the effort, from another seed, found a lower form, by over 0.02 J/m², in 3 of 34 films with an ending or moved ions that keep their phase. The largest gain was 0.09 J/m², or 8% of their mean surface energy. The records give the forms so found, but a film with no such start may have missed as much."], "members": [{"member": "1 × (NH3 taken up) on each face", "r²SCAN+rVV10": -1.297, "r²SCAN": -1.179, "PBEsol": -1.121, "LDA": -1.431, "one-shot HSE06": -1.018}, {"member": "3 × (NH3 taken up) on each face", "note": "The first empty level of the film lies so near the vacuum's that it may be a state of the vacuum.", "r²SCAN+rVV10": -0.991, "r²SCAN": -0.849, "PBEsol": -0.814, "LDA": -1.138, "one-shot HSE06": -0.702}], "agreement": {"margin": 0.03, "all methods": {"on_each_member's_sign": {"agree": 2, "disagree": 0}, "on_each_pair's_order": {"agree": 1, "disagree": 0}}, "r²SCAN against r²SCAN+rVV10": {"on_each_member's_sign": {"agree": 2, "disagree": 0}, "on_each_pair's_order": {"agree": 1, "disagree": 0}, "mean_difference": 0.13, "mean_absolute_difference_as_percent_of_the_mean_size": 11.4, "mean_absolute_difference_in_changes_between_members_as_percent_of_their_mean_size": 7.8}, "PBEsol against r²SCAN+rVV10": {"on_each_member's_sign": {"agree": 2, "disagree": 0}, "on_each_pair's_order": {"agree": 1, "disagree": 0}, "mean_difference": 0.176, "mean_absolute_difference_as_percent_of_the_mean_size": 15.4, "mean_absolute_difference_in_changes_between_members_as_percent_of_their_mean_size": 0.3}, "LDA against r²SCAN+rVV10": {"on_each_member's_sign": {"agree": 2, "disagree": 0}, "on_each_pair's_order": {"agree": 1, "disagree": 0}, "mean_difference": -0.141, "mean_absolute_difference_as_percent_of_the_mean_size": 12.3, "mean_absolute_difference_in_changes_between_members_as_percent_of_their_mean_size": 4.2}, "one-shot HSE06 against r²SCAN+rVV10": {"on_each_member's_sign": {"agree": 2, "disagree": 0}, "on_each_pair's_order": {"agree": 1, "disagree": 0}, "mean_difference": 0.284, "mean_absolute_difference_as_percent_of_the_mean_size": 24.8, "mean_absolute_difference_in_changes_between_members_as_percent_of_their_mean_size": 3.3}}}, {"quantity": "the mean surface energy of its two faces, against free HF and H2O at 0 K, in J/m²", "methods_and_checks": ["Single points, in VASP unless another code is named, on r²SCAN+rVV10 structures that the learned potential PET-MAD searched, at 0 K with static nuclei. One-shot HSE06 is HSE06's energy and levels on r²SCAN+rVV10's orbitals, without self-consistency. It hasn't been checked against measurements. A search with twice the effort, from another seed, found a lower form, by over 0.02 J/m², in 3 of 34 films with an ending or moved ions that keep their phase. The largest gain was 0.09 J/m², or 8% of their mean surface energy. The records give the forms so found, but a film with no such start may have missed as much."], "members": [{"member": "1 × (O replaced by 2 F) on each face", "r²SCAN+rVV10": 0.425, "r²SCAN": 0.205, "PBEsol": 0.22, "LDA": 0.368, "one-shot HSE06": 0.136}, {"member": "2 × (O replaced by 2 F) on each face", "r²SCAN+rVV10": -0.417, "r²SCAN": -0.568, "PBEsol": -0.45, "LDA": -0.493, "one-shot HSE06": -0.498}, {"member": "3 × (O replaced by 2 F) on each face", "note": "It lies on another cut of the crystal than the one that breaks the fewest bonds, on which it ended higher or left its phase. Its cut leaves part of a rumpled layer on each face, so each of its layers here joins parts of two. Like films may lie on either cut, and a difference between them can be mainly due to that. The bare film that its change counts from lies on another cut of the crystal, so that change includes rearranging the film from one cut to the other.", "r²SCAN+rVV10": -1.325, "r²SCAN": -1.448, "PBEsol": -1.237, "LDA": -1.401, "one-shot HSE06": -1.286}], "agreement": {"margin": 0.02, "all methods": {"on_each_member's_sign": {"agree": 3, "disagree": 0}, "on_each_pair's_order": {"agree": 3, "disagree": 0}}, "r²SCAN against r²SCAN+rVV10": {"on_each_member's_sign": {"agree": 3, "disagree": 0}, "on_each_pair's_order": {"agree": 3, "disagree": 0}, "mean_difference": -0.165, "mean_absolute_difference_as_percent_of_the_mean_size": 22.8, "mean_absolute_difference_in_changes_between_members_as_percent_of_their_mean_size": 5.5}, "PBEsol against r²SCAN+rVV10": {"on_each_member's_sign": {"agree": 3, "disagree": 0}, "on_each_pair's_order": {"agree": 3, "disagree": 0}, "mean_difference": -0.05, "mean_absolute_difference_as_percent_of_the_mean_size": 15.0, "mean_absolute_difference_in_changes_between_members_as_percent_of_their_mean_size": 16.7}, "LDA against r²SCAN+rVV10": {"on_each_member's_sign": {"agree": 3, "disagree": 0}, "on_each_pair's_order": {"agree": 3, "disagree": 0}, "mean_difference": -0.0697, "mean_absolute_difference_as_percent_of_the_mean_size": 9.6, "mean_absolute_difference_in_changes_between_members_as_percent_of_their_mean_size": 1.1}, "one-shot HSE06 against r²SCAN+rVV10": {"on_each_member's_sign": {"agree": 3, "disagree": 0}, "on_each_pair's_order": {"agree": 3, "disagree": 0}, "mean_difference": -0.11, "mean_absolute_difference_as_percent_of_the_mean_size": 18.9, "mean_absolute_difference_in_changes_between_members_as_percent_of_their_mean_size": 18.7}}}, {"quantity": "the film's energy over the compound's usual crystal, against free HF and H2O at 0 K, in meV per cation", "methods_and_checks": ["Single points, in VASP unless another code is named, on r²SCAN+rVV10 structures that the learned potential PET-MAD searched, at 0 K with static nuclei. One-shot HSE06 is HSE06's energy and levels on r²SCAN+rVV10's orbitals, without self-consistency. It hasn't been checked against measurements. A search with twice the effort, from another seed, found a lower form, by over 0.02 J/m², in 3 of 34 films with an ending or moved ions that keep their phase. The largest gain was 0.09 J/m², or 8% of their mean surface energy. The records give the forms so found, but a film with no such start may have missed as much."], "members": [{"member": "1 × (O replaced by 2 F) on each face", "r²SCAN+rVV10": 117.4, "r²SCAN": 56.7, "PBEsol": 60.7, "LDA": 101.5, "one-shot HSE06": 37.5}, {"member": "2 × (O replaced by 2 F) on each face", "r²SCAN+rVV10": -115.0, "r²SCAN": -156.7, "PBEsol": -124.3, "LDA": -136.2, "one-shot HSE06": -137.4}, {"member": "3 × (O replaced by 2 F) on each face", "note": "It lies on another cut of the crystal than the one that breaks the fewest bonds, on which it ended higher or left its phase. Its cut leaves part of a rumpled layer on each face, so each of its layers here joins parts of two. Like films may lie on either cut, and a difference between them can be mainly due to that. The bare film that its change counts from lies on another cut of the crystal, so that change includes rearranging the film from one cut to the other.", "r²SCAN+rVV10": -365.7, "r²SCAN": -399.7, "PBEsol": -341.5, "LDA": -386.8, "one-shot HSE06": -355.1}], "agreement": {"margin": 3.0, "all methods": {"on_each_member's_sign": {"agree": 3, "disagree": 0}, "on_each_pair's_order": {"agree": 3, "disagree": 0}}, "r²SCAN against r²SCAN+rVV10": {"on_each_member's_sign": {"agree": 3, "disagree": 0}, "on_each_pair's_order": {"agree": 3, "disagree": 0}, "mean_difference": -45.5, "mean_absolute_difference_as_percent_of_the_mean_size": 22.8, "mean_absolute_difference_in_changes_between_members_as_percent_of_their_mean_size": 5.5}, "PBEsol against r²SCAN+rVV10": {"on_each_member's_sign": {"agree": 3, "disagree": 0}, "on_each_pair's_order": {"agree": 3, "disagree": 0}, "mean_difference": -13.9, "mean_absolute_difference_as_percent_of_the_mean_size": 15.1, "mean_absolute_difference_in_changes_between_members_as_percent_of_their_mean_size": 16.7}, "LDA against r²SCAN+rVV10": {"on_each_member's_sign": {"agree": 3, "disagree": 0}, "on_each_pair's_order": {"agree": 3, "disagree": 0}, "mean_difference": -19.4, "mean_absolute_difference_as_percent_of_the_mean_size": 9.7, "mean_absolute_difference_in_changes_between_members_as_percent_of_their_mean_size": 1.1}, "one-shot HSE06 against r²SCAN+rVV10": {"on_each_member's_sign": {"agree": 3, "disagree": 0}, "on_each_pair's_order": {"agree": 3, "disagree": 0}, "mean_difference": -30.6, "mean_absolute_difference_as_percent_of_the_mean_size": 18.9, "mean_absolute_difference_in_changes_between_members_as_percent_of_their_mean_size": 18.7}}}, {"quantity": "the energy of the change from the bare film, against free HF and H2O at 0 K, in eV for each (O replaced by 2 F)", "methods_and_checks": ["Single points, in VASP unless another code is named, on r²SCAN+rVV10 structures that the learned potential PET-MAD searched, at 0 K with static nuclei. One-shot HSE06 is HSE06's energy and levels on r²SCAN+rVV10's orbitals, without self-consistency. It hasn't been checked against measurements. A search with twice the effort, from another seed, found a lower form, by over 0.02 J/m², in 3 of 34 films with an ending or moved ions that keep their phase. The largest gain was 0.09 J/m², or 8% of their mean surface energy. The records give the forms so found, but a film with no such start may have missed as much."], "members": [{"member": "1 × (O replaced by 2 F) on each face", "r²SCAN+rVV10": -2.714, "r²SCAN": -2.783, "PBEsol": -2.476, "LDA": -2.538, "one-shot HSE06": -2.719}, {"member": "2 × (O replaced by 2 F) on each face", "r²SCAN+rVV10": -2.286, "r²SCAN": -2.245, "PBEsol": -1.978, "LDA": -2.22, "one-shot HSE06": -2.059}, {"member": "3 × (O replaced by 2 F) on each face", "note": "It lies on another cut of the crystal than the one that breaks the fewest bonds, on which it ended higher or left its phase. Its cut leaves part of a rumpled layer on each face, so each of its layers here joins parts of two. Like films may lie on either cut, and a difference between them can be mainly due to that. The bare film that its change counts from lies on another cut of the crystal, so that change includes rearranging the film from one cut to the other.", "r²SCAN+rVV10": -2.193, "r²SCAN": -2.144, "PBEsol": -1.898, "LDA": -2.148, "one-shot HSE06": -1.953}], "agreement": {"margin": 0.03, "all methods": {"on_each_member's_sign": {"agree": 3, "disagree": 0}, "on_each_pair's_order": {"agree": 3, "disagree": 0}}, "r²SCAN against r²SCAN+rVV10": {"on_each_member's_sign": {"agree": 3, "disagree": 0}, "on_each_pair's_order": {"agree": 3, "disagree": 0}, "mean_difference": 0.007, "mean_absolute_difference_as_percent_of_the_mean_size": 2.2, "mean_absolute_difference_in_changes_between_members_as_percent_of_their_mean_size": 22.6}, "PBEsol against r²SCAN+rVV10": {"on_each_member's_sign": {"agree": 3, "disagree": 0}, "on_each_pair's_order": {"agree": 3, "disagree": 0}, "mean_difference": 0.28, "mean_absolute_difference_as_percent_of_the_mean_size": 11.7, "mean_absolute_difference_in_changes_between_members_as_percent_of_their_mean_size": 13.4}, "LDA against r²SCAN+rVV10": {"on_each_member's_sign": {"agree": 3, "disagree": 0}, "on_each_pair's_order": {"agree": 3, "disagree": 0}, "mean_difference": 0.0957, "mean_absolute_difference_as_percent_of_the_mean_size": 4.0, "mean_absolute_difference_in_changes_between_members_as_percent_of_their_mean_size": 25.1}, "one-shot HSE06 against r²SCAN+rVV10": {"on_each_member's_sign": {"agree": 3, "disagree": 0}, "on_each_pair's_order": {"agree": 3, "disagree": 0}, "mean_difference": 0.154, "mean_absolute_difference_as_percent_of_the_mean_size": 6.6, "mean_absolute_difference_in_changes_between_members_as_percent_of_their_mean_size": 47.0}}}, {"quantity": "the mean surface energy of its two faces, against free NH3 and H2O at 0 K, in J/m²", "methods_and_checks": ["Single points, in VASP unless another code is named, on r²SCAN+rVV10 structures that the learned potential PET-MAD searched, at 0 K with static nuclei. One-shot HSE06 is HSE06's energy and levels on r²SCAN+rVV10's orbitals, without self-consistency. It hasn't been checked against measurements. A search with twice the effort, from another seed, found a lower form, by over 0.02 J/m², in 3 of 34 films with an ending or moved ions that keep their phase. The largest gain was 0.09 J/m², or 8% of their mean surface energy. The records give the forms so found, but a film with no such start may have missed as much."], "members": [{"member": "1 × (O replaced by NH) on each face", "r²SCAN+rVV10": 2.148, "r²SCAN": 1.943, "PBEsol": 1.818, "LDA": 2.026, "one-shot HSE06": 1.805, "HSE06": 1.805}, {"member": "3 × (O replaced by NH) on each face", "r²SCAN+rVV10": 3.022, "r²SCAN": 2.852, "PBEsol": 2.58, "LDA": 2.783, "one-shot HSE06": 2.627, "HSE06": 2.627}, {"member": "1 × (3 O replaced by 2 N) on each face", "r²SCAN+rVV10": 3.757, "r²SCAN": 3.489, "PBEsol": 3.169, "LDA": 3.586, "one-shot HSE06": 3.16, "HSE06": 3.163}], "agreement": {"margin": 0.02, "all methods": {"on_each_member's_sign": {"agree": 3, "disagree": 0}, "on_each_pair's_order": {"agree": 3, "disagree": 0}}, "r²SCAN against r²SCAN+rVV10": {"on_each_member's_sign": {"agree": 3, "disagree": 0}, "on_each_pair's_order": {"agree": 3, "disagree": 0}, "mean_difference": -0.214, "mean_absolute_difference_as_percent_of_the_mean_size": 7.2, "mean_absolute_difference_in_changes_between_members_as_percent_of_their_mean_size": 6.1}, "PBEsol against r²SCAN+rVV10": {"on_each_member's_sign": {"agree": 3, "disagree": 0}, "on_each_pair's_order": {"agree": 3, "disagree": 0}, "mean_difference": -0.453, "mean_absolute_difference_as_percent_of_the_mean_size": 15.2, "mean_absolute_difference_in_changes_between_members_as_percent_of_their_mean_size": 16.0}, "LDA against r²SCAN+rVV10": {"on_each_member's_sign": {"agree": 3, "disagree": 0}, "on_each_pair's_order": {"agree": 3, "disagree": 0}, "mean_difference": -0.177, "mean_absolute_difference_as_percent_of_the_mean_size": 6.0, "mean_absolute_difference_in_changes_between_members_as_percent_of_their_mean_size": 7.3}, "one-shot HSE06 against r²SCAN+rVV10": {"on_each_member's_sign": {"agree": 3, "disagree": 0}, "on_each_pair's_order": {"agree": 3, "disagree": 0}, "mean_difference": -0.445, "mean_absolute_difference_as_percent_of_the_mean_size": 15.0, "mean_absolute_difference_in_changes_between_members_as_percent_of_their_mean_size": 15.8}, "HSE06 against r²SCAN+rVV10": {"on_each_member's_sign": {"agree": 3, "disagree": 0}, "on_each_pair's_order": {"agree": 3, "disagree": 0}, "mean_difference": -0.444, "mean_absolute_difference_as_percent_of_the_mean_size": 14.9, "mean_absolute_difference_in_changes_between_members_as_percent_of_their_mean_size": 15.6}}}, {"quantity": "the film's energy over the compound's usual crystal, against free NH3 and H2O at 0 K, in meV per cation", "methods_and_checks": ["Single points, in VASP unless another code is named, on r²SCAN+rVV10 structures that the learned potential PET-MAD searched, at 0 K with static nuclei. One-shot HSE06 is HSE06's energy and levels on r²SCAN+rVV10's orbitals, without self-consistency. It hasn't been checked against measurements. A search with twice the effort, from another seed, found a lower form, by over 0.02 J/m², in 3 of 34 films with an ending or moved ions that keep their phase. The largest gain was 0.09 J/m², or 8% of their mean surface energy. The records give the forms so found, but a film with no such start may have missed as much."], "members": [{"member": "1 × (O replaced by NH) on each face", "r²SCAN+rVV10": 592.8, "r²SCAN": 536.4, "PBEsol": 501.7, "LDA": 559.2, "one-shot HSE06": 498.1, "HSE06": 498.1}, {"member": "3 × (O replaced by NH) on each face", "r²SCAN+rVV10": 834.1, "r²SCAN": 787.2, "PBEsol": 712.2, "LDA": 768.2, "one-shot HSE06": 725.1, "HSE06": 725.0}, {"member": "1 × (3 O replaced by 2 N) on each face", "r²SCAN+rVV10": 1037.1, "r²SCAN": 963.0, "PBEsol": 874.6, "LDA": 989.7, "one-shot HSE06": 872.3, "HSE06": 872.9}], "agreement": {"margin": 3.0, "all methods": {"on_each_member's_sign": {"agree": 3, "disagree": 0}, "on_each_pair's_order": {"agree": 3, "disagree": 0}}, "r²SCAN against r²SCAN+rVV10": {"on_each_member's_sign": {"agree": 3, "disagree": 0}, "on_each_pair's_order": {"agree": 3, "disagree": 0}, "mean_difference": -59.1, "mean_absolute_difference_as_percent_of_the_mean_size": 7.2, "mean_absolute_difference_in_changes_between_members_as_percent_of_their_mean_size": 6.1}, "PBEsol against r²SCAN+rVV10": {"on_each_member's_sign": {"agree": 3, "disagree": 0}, "on_each_pair's_order": {"agree": 3, "disagree": 0}, "mean_difference": -125.0, "mean_absolute_difference_as_percent_of_the_mean_size": 15.2, "mean_absolute_difference_in_changes_between_members_as_percent_of_their_mean_size": 16.1}, "LDA against r²SCAN+rVV10": {"on_each_member's_sign": {"agree": 3, "disagree": 0}, "on_each_pair's_order": {"agree": 3, "disagree": 0}, "mean_difference": -49.0, "mean_absolute_difference_as_percent_of_the_mean_size": 6.0, "mean_absolute_difference_in_changes_between_members_as_percent_of_their_mean_size": 7.3}, "one-shot HSE06 against r²SCAN+rVV10": {"on_each_member's_sign": {"agree": 3, "disagree": 0}, "on_each_pair's_order": {"agree": 3, "disagree": 0}, "mean_difference": -123.0, "mean_absolute_difference_as_percent_of_the_mean_size": 15.0, "mean_absolute_difference_in_changes_between_members_as_percent_of_their_mean_size": 15.8}, "HSE06 against r²SCAN+rVV10": {"on_each_member's_sign": {"agree": 3, "disagree": 0}, "on_each_pair's_order": {"agree": 3, "disagree": 0}, "mean_difference": -123.0, "mean_absolute_difference_as_percent_of_the_mean_size": 14.9, "mean_absolute_difference_in_changes_between_members_as_percent_of_their_mean_size": 15.6}}}, {"quantity": "the energy of the change from the bare film, against free NH3 and H2O at 0 K, in eV for each (O replaced by NH)", "methods_and_checks": ["Single points, in VASP unless another code is named, on r²SCAN+rVV10 structures that the learned potential PET-MAD searched, at 0 K with static nuclei. One-shot HSE06 is HSE06's energy and levels on r²SCAN+rVV10's orbitals, without self-consistency. It hasn't been checked against measurements. A search with twice the effort, from another seed, found a lower form, by over 0.02 J/m², in 3 of 34 films with an ending or moved ions that keep their phase. The largest gain was 0.09 J/m², or 8% of their mean surface energy. The records give the forms so found, but a film with no such start may have missed as much."], "members": [{"member": "1 × (O replaced by NH) on each face", "r²SCAN+rVV10": 1.09, "r²SCAN": 1.055, "PBEsol": 1.051, "LDA": 1.124, "one-shot HSE06": 0.966, "HSE06": 0.967}, {"member": "3 × (O replaced by NH) on each face", "r²SCAN+rVV10": 1.007, "r²SCAN": 1.02, "PBEsol": 0.912, "LDA": 0.932, "one-shot HSE06": 0.927, "HSE06": 0.927}], "agreement": {"margin": 0.03, "all methods": {"on_each_member's_sign": {"agree": 2, "disagree": 0}, "on_each_pair's_order": {"agree": 1, "disagree": 0}}, "r²SCAN against r²SCAN+rVV10": {"on_each_member's_sign": {"agree": 2, "disagree": 0}, "on_each_pair's_order": {"agree": 1, "disagree": 0}, "mean_difference": -0.011, "mean_absolute_difference_as_percent_of_the_mean_size": 2.3, "mean_absolute_difference_in_changes_between_members_as_percent_of_their_mean_size": 57.8}, "PBEsol against r²SCAN+rVV10": {"on_each_member's_sign": {"agree": 2, "disagree": 0}, "on_each_pair's_order": {"agree": 1, "disagree": 0}, "mean_difference": -0.067, "mean_absolute_difference_as_percent_of_the_mean_size": 6.4, "mean_absolute_difference_in_changes_between_members_as_percent_of_their_mean_size": 67.5}, "LDA against r²SCAN+rVV10": {"on_each_member's_sign": {"agree": 2, "disagree": 0}, "on_each_pair's_order": {"agree": 1, "disagree": 0}, "mean_difference": -0.0205, "mean_absolute_difference_as_percent_of_the_mean_size": 5.2, "mean_absolute_difference_in_changes_between_members_as_percent_of_their_mean_size": 131.3}, "one-shot HSE06 against r²SCAN+rVV10": {"on_each_member's_sign": {"agree": 2, "disagree": 0}, "on_each_pair's_order": {"agree": 1, "disagree": 0}, "mean_difference": -0.102, "mean_absolute_difference_as_percent_of_the_mean_size": 9.7, "mean_absolute_difference_in_changes_between_members_as_percent_of_their_mean_size": 53.0}, "HSE06 against r²SCAN+rVV10": {"on_each_member's_sign": {"agree": 2, "disagree": 0}, "on_each_pair's_order": {"agree": 1, "disagree": 0}, "mean_difference": -0.101, "mean_absolute_difference_as_percent_of_the_mean_size": 9.7, "mean_absolute_difference_in_changes_between_members_as_percent_of_their_mean_size": 51.8}}}, {"quantity": "the mean surface energy of its two faces, against free O2 at 0 K, in J/m²", "methods_and_checks": ["Single points, in VASP unless another code is named, on r²SCAN+rVV10 structures that the learned potential PET-MAD searched, at 0 K with static nuclei. One-shot HSE06 is HSE06's energy and levels on r²SCAN+rVV10's orbitals, without self-consistency. It hasn't been checked against measurements. A search with twice the effort, from another seed, found a lower form, by over 0.02 J/m², in 3 of 34 films with an ending or moved ions that keep their phase. The largest gain was 0.09 J/m², or 8% of their mean surface energy. The records give the forms so found, but a film with no such start may have missed as much."], "members": [{"member": "1 × (O added as a peroxide) on each face", "r²SCAN+rVV10": 1.732, "r²SCAN": 1.54, "PBEsol": 1.379, "LDA": 1.499, "one-shot HSE06": 1.465, "HSE06": 1.458}, {"member": "3 × (O added as a peroxide) on each face", "r²SCAN+rVV10": 2.17, "r²SCAN": 2.068, "PBEsol": 1.77, "LDA": 1.633, "one-shot HSE06": 2.12}], "agreement": {"margin": 0.02, "all methods": {"on_each_member's_sign": {"agree": 2, "disagree": 0}, "on_each_pair's_order": {"agree": 1, "disagree": 0}}, "r²SCAN against r²SCAN+rVV10": {"on_each_member's_sign": {"agree": 2, "disagree": 0}, "on_each_pair's_order": {"agree": 1, "disagree": 0}, "mean_difference": -0.147, "mean_absolute_difference_as_percent_of_the_mean_size": 7.5, "mean_absolute_difference_in_changes_between_members_as_percent_of_their_mean_size": 20.5}, "PBEsol against r²SCAN+rVV10": {"on_each_member's_sign": {"agree": 2, "disagree": 0}, "on_each_pair's_order": {"agree": 1, "disagree": 0}, "mean_difference": -0.376, "mean_absolute_difference_as_percent_of_the_mean_size": 19.3, "mean_absolute_difference_in_changes_between_members_as_percent_of_their_mean_size": 10.7}, "LDA against r²SCAN+rVV10": {"on_each_member's_sign": {"agree": 2, "disagree": 0}, "on_each_pair's_order": {"agree": 1, "disagree": 0}, "mean_difference": -0.385, "mean_absolute_difference_as_percent_of_the_mean_size": 19.7, "mean_absolute_difference_in_changes_between_members_as_percent_of_their_mean_size": 69.4}, "one-shot HSE06 against r²SCAN+rVV10": {"on_each_member's_sign": {"agree": 2, "disagree": 0}, "on_each_pair's_order": {"agree": 1, "disagree": 0}, "mean_difference": -0.158, "mean_absolute_difference_as_percent_of_the_mean_size": 8.1, "mean_absolute_difference_in_changes_between_members_as_percent_of_their_mean_size": 49.5}}}, {"quantity": "the film's energy over the compound's usual crystal, against free O2 at 0 K, in meV per cation", "methods_and_checks": ["Single points, in VASP unless another code is named, on r²SCAN+rVV10 structures that the learned potential PET-MAD searched, at 0 K with static nuclei. One-shot HSE06 is HSE06's energy and levels on r²SCAN+rVV10's orbitals, without self-consistency. It hasn't been checked against measurements. A search with twice the effort, from another seed, found a lower form, by over 0.02 J/m², in 3 of 34 films with an ending or moved ions that keep their phase. The largest gain was 0.09 J/m², or 8% of their mean surface energy. The records give the forms so found, but a film with no such start may have missed as much."], "members": [{"member": "1 × (O added as a peroxide) on each face", "r²SCAN+rVV10": 478.2, "r²SCAN": 425.1, "PBEsol": 380.7, "LDA": 413.8, "one-shot HSE06": 404.3, "HSE06": 402.4}, {"member": "3 × (O added as a peroxide) on each face", "r²SCAN+rVV10": 598.8, "r²SCAN": 570.7, "PBEsol": 488.4, "LDA": 450.8, "one-shot HSE06": 585.1}], "agreement": {"margin": 3.0, "all methods": {"on_each_member's_sign": {"agree": 2, "disagree": 0}, "on_each_pair's_order": {"agree": 1, "disagree": 0}}, "r²SCAN against r²SCAN+rVV10": {"on_each_member's_sign": {"agree": 2, "disagree": 0}, "on_each_pair's_order": {"agree": 1, "disagree": 0}, "mean_difference": -40.6, "mean_absolute_difference_as_percent_of_the_mean_size": 7.5, "mean_absolute_difference_in_changes_between_members_as_percent_of_their_mean_size": 20.7}, "PBEsol against r²SCAN+rVV10": {"on_each_member's_sign": {"agree": 2, "disagree": 0}, "on_each_pair's_order": {"agree": 1, "disagree": 0}, "mean_difference": -104.0, "mean_absolute_difference_as_percent_of_the_mean_size": 19.3, "mean_absolute_difference_in_changes_between_members_as_percent_of_their_mean_size": 10.7}, "LDA against r²SCAN+rVV10": {"on_each_member's_sign": {"agree": 2, "disagree": 0}, "on_each_pair's_order": {"agree": 1, "disagree": 0}, "mean_difference": -106.0, "mean_absolute_difference_as_percent_of_the_mean_size": 19.7, "mean_absolute_difference_in_changes_between_members_as_percent_of_their_mean_size": 69.3}, "one-shot HSE06 against r²SCAN+rVV10": {"on_each_member's_sign": {"agree": 2, "disagree": 0}, "on_each_pair's_order": {"agree": 1, "disagree": 0}, "mean_difference": -43.8, "mean_absolute_difference_as_percent_of_the_mean_size": 8.1, "mean_absolute_difference_in_changes_between_members_as_percent_of_their_mean_size": 49.9}}}, {"quantity": "the energy of the change from the bare film, against free O2 at 0 K, in eV for each (O added as a peroxide)", "methods_and_checks": ["Single points, in VASP unless another code is named, on r²SCAN+rVV10 structures that the learned potential PET-MAD searched, at 0 K with static nuclei. One-shot HSE06 is HSE06's energy and levels on r²SCAN+rVV10's orbitals, without self-consistency. It hasn't been checked against measurements. A search with twice the effort, from another seed, found a lower form, by over 0.02 J/m², in 3 of 34 films with an ending or moved ions that keep their phase. The largest gain was 0.09 J/m², or 8% of their mean surface energy. The records give the forms so found, but a film with no such start may have missed as much."], "members": [{"member": "1 × (O added as a peroxide) on each face", "r²SCAN+rVV10": 0.173, "r²SCAN": 0.165, "PBEsol": 0.083, "LDA": -0.039, "one-shot HSE06": 0.215, "HSE06": 0.201}, {"member": "3 × (O added as a peroxide) on each face", "r²SCAN+rVV10": 0.379, "r²SCAN": 0.443, "PBEsol": 0.315, "LDA": 0.086, "one-shot HSE06": 0.554}], "agreement": {"margin": 0.03, "all methods": {"on_each_member's_sign": {"agree": 1, "disagree": 1}, "on_each_pair's_order": {"agree": 1, "disagree": 0}}, "r²SCAN against r²SCAN+rVV10": {"on_each_member's_sign": {"agree": 2, "disagree": 0}, "on_each_pair's_order": {"agree": 1, "disagree": 0}, "mean_difference": 0.028, "mean_absolute_difference_as_percent_of_the_mean_size": 13.0, "mean_absolute_difference_in_changes_between_members_as_percent_of_their_mean_size": 35.0}, "PBEsol against r²SCAN+rVV10": {"on_each_member's_sign": {"agree": 2, "disagree": 0}, "on_each_pair's_order": {"agree": 1, "disagree": 0}, "mean_difference": -0.077, "mean_absolute_difference_as_percent_of_the_mean_size": 27.9, "mean_absolute_difference_in_changes_between_members_as_percent_of_their_mean_size": 12.6}, "LDA against r²SCAN+rVV10": {"on_each_member's_sign": {"agree": 1, "disagree": 1}, "on_each_pair's_order": {"agree": 1, "disagree": 0}, "mean_difference": -0.253, "mean_absolute_difference_as_percent_of_the_mean_size": 91.5, "mean_absolute_difference_in_changes_between_members_as_percent_of_their_mean_size": 39.3}, "one-shot HSE06 against r²SCAN+rVV10": {"on_each_member's_sign": {"agree": 2, "disagree": 0}, "on_each_pair's_order": {"agree": 1, "disagree": 0}, "mean_difference": 0.109, "mean_absolute_difference_as_percent_of_the_mean_size": 39.3, "mean_absolute_difference_in_changes_between_members_as_percent_of_their_mean_size": 64.6}}}]}